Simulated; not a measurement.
{"formula": "Mg2Ge", "space_group": "Fm-3m", "property": "point defect", "of": {"defect": "Ga on Ge's site"}, "method": {"name": "HSE06 supercell at one k-point, with the atoms held where r²SCAN left them after a search in PBEsol, and corrected for its size", "program": "VASP 6.6.1, with our DFT code for the band gap and the permittivities, and pydefect 0.10.1 for the correction", "known_error": "Only two deep acceptors' levels were checked, which were 0.06 and 0.13 eV deeper than measured."}, "notes": ["Charges from +3 to −1 were calculated, in a supercell of 48 atoms whose images lie 11.0 Å apart. There, at one mean-value k-point, away from Γ, VASP relaxed twelve defect structures with PBEsol, and then, with r²SCAN, the best at each charge that the defect held. A relaxation stops, often at its first step in the second functional, once it is predicted to gain under 4 meV more in the first or 8 meV in the second, and that gain is counted. One that runs out of steps may have up to 50 meV left. The size correction (after Kumagai and Oba) uses a static permittivity of 19.6.", "Only the nearest neighbours are listed, so longer bonds may be left out.", "A shallow level's depth isn't the hybrid's own, since the model takes its mass and permittivity from the study in r²SCAN."], "caution": "The crystal's structure or ground state is in some doubt; see the notes after the results.", "structure": {"cell": {"a": 6.367}, "sites": [["Mg", "8c", 0.25, 0.25, 0.25], ["Ge", "4a", 0, 0, 0]], "relaxed_in": "r²SCAN", "starting_structure": "a measured one from the Crystallography Open Database"}, "values": {"host_band_gap_eV": 0.51, "stable_charges": [0, -1], "transition_levels": [{"charges": "0/-1", "above_valence_band_eV": 0.02, "below_conduction_band_eV": 0.49, "kind": "shallow acceptor"}]}, "ground_state": {"method": "r²SCAN", "program": "our DFT code", "energy_above_hull_meV_per_atom": 0, "magnetic_order": "none"}, "notes_on_the_results": {"notes": ["VASP then ran HSE06 on three of the defect's structures and on the perfect cell, with the atoms held. Those are the states that were stable in r²SCAN or might become so, and the hybrid hasn't tested any other charge. The valence-band top is the perfect cell's highest level, moved by r²SCAN's step from its k-point to the true top, and the gap of 0.5 eV is HSE06's by our DFT code.", "As the Fermi level rises through the gap, the defect's charge goes from 0 to −1. (0/−1) is shallow: no deeper state of its hole was found, and a hydrogen-like model with a calculated band mass of 0.61 free-electron masses binds it by roughly 0.022 eV. No positive state was found to be stable in the gap (though the crossing (+1/−1) lies only 0.08 eV inside the valence band).", "Counting from the valence-band top, the study from r²SCAN's energies, in the same gap, has (0/−1) shallow, about 0.022 eV from the valence-band top by a hydrogen-like model.", "At a charge of −1, it has 8 Mg at 2.72 Å, where Ge had 8 Mg at 2.76 Å.", "The remaining notes are on the crystal's structure and ground state.", "In r²SCAN, a gap as narrow as this crystal's is often half the real one, or less."]}, "run_times": {"this_property": ["Our DFT code, r²SCAN single point (3 atoms, 5×5×5 k-mesh): 3 s on 4 vCPUs (Intel Xeon).", "Our DFT code, HSE06 single point with band energies (3 atoms, 6×6×6 k-mesh, bands at 1 k-point): 9 s on 16 vCPUs (Intel Xeon).", "Our DFT code, r²SCAN single point with band energies (3 atoms, 7×7×7 k-mesh, bands at 4 k-points): 4 s on 4 vCPUs (Intel Xeon).", "Our DFT code, r²SCAN DFPT Γ-point phonons, permittivity and Born charges with their ground state (3 atoms, 6×6×6 k-mesh, 9×9×9 k-mesh for the density and further k-points of its own for the field's response): 27 s on 4 vCPUs (Intel Xeon).", "pydefect, finite-size charge corrections, 16 runs: 1 to 3 s each on 4 vCPUs, summing to 30 s.", "Its runs, timed or not, include those on the perfect crystal, and the semilocal search for the defect's structures."]}}